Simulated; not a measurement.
{"formula": "LaMgPdSn2", "space_group": "I-4m2", "property": "Mössbauer parameters", "of": {"nucleus": "119Sn"}, "method": {"name": "r²SCAN", "program": "dft", "known_error": "In our tests its isomer shifts missed 27 measured ones by 0.12 mm/s on average, and its splittings were typically a quarter off, and too large for tin(II)."}, "notes": ["The parameters are for atoms at rest. Velocities are for the γ ray of 23.87 keV. The splitting has the sign of eQVzz, for the excited level's tabulated quadrupole moment Q of −132 mb (Stone, IAEA, INDC(NDS)-0833, 2021).", "The isomer shift is against CaSnO₃ or SnO₂, from the density at the nucleus by a straight line that is fitted to the measured shifts of 27 sites. How well it ranks similar crystals hasn't been tested.", "Spin–orbit coupling is left out, which can move the gradients at and beside Sn. In our tests it moved some heavy elements' by next to nothing, and Bi's in Bi₂Se₃ by over half."], "values": {"sites": {"Sn": {"isomer_shift_mm_per_s": 1.77, "quadrupole_splitting_mm_per_s": -1.03, "Vzz_1e21_V_per_m2": 11.7, "asymmetry": 0.62, "Vzz_axis": "along c (towards a neighbouring Sn)"}}}, "structure": {"cell": {"a": 4.477, "c": 12.032}, "sites": [["La", "2a", 0, 0, 0], ["Mg", "2c", 0, 0.5, 0.25], ["Pd", "2d", 0, 0.5, 0.75], ["Sn", "4e", 0, 0, 0.3833]], "relaxed_in": "r²SCAN", "starting_structure": "a calculated one from the Alexandria database"}, "ground_state": {"method": "r²SCAN", "program": "dft", "energy_above_hull_meV_per_atom": 23, "magnetic_order": "none"}, "notes_on_the_results": {"notes": ["By Löwdin's projections, Sn's valence shell holds 1.43 s and 3.30 p electrons, of which the p orbital along the axis of Vzz holds 0.96 electrons, and the two across it 1.17 each on average. These counts move charge from anions to cations, so they compare only between sites with like neighbours, and to about 0.03 electron. In our tests such counts followed large changes of a gradient, but not always those of about 10%. In a few test crystals an s electron was worth about +3.6 mm/s of shift, and a p electron −0.4."]}, "run_times": {"this_property": ["r²SCAN single point with electric field gradients (5 atoms, 3,888 k-points): 15 s on 16 vCPUs (AMD EPYC).", "r²SCAN single point with electric field gradients (5 atoms, 1,600 k-points): 28 s on 4 vCPUs (AMD EPYC).", "r²SCAN single point (5 atoms, 800 k-points): 22 s on 4 vCPUs (AMD EPYC).", "Together these used 7.3 vCPU-minutes."]}}